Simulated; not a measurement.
{"formula": "CdIn4Sb4Se", "space_group": "R3m", "property": "lattice thermal conductivity", "of": {"temperature_K": 600}, "method": {"name": "the phonons' Boltzmann equation with three-phonon, four-phonon and isotope scattering but none by electrons, and wave-like tunnelling between branches, on forces from r²SCAN+rVV10", "program": "The DFT code, phono3py 4.13 and FourPhonon 1.3, with our own scripts for the force constants", "known_error": "In our test of r²SCAN near 300 K on 7 crystals with such strongly damped phonons, it was typically a factor of 1.4 from the measured value, and mostly too low. None of those was a metal or a magnet, or held hydrogen."}, "notes": ["The crystal is taken as perfectly ordered, and any mixing of its elements on one kind of site, as in a solid solution, would usually lower the conductivity, and greatly if their masses differ widely.", "The conductivity is a mean over directions, for the perfect lattice as it is at 0 K, whether or not that survives to this temperature.", "The force constants were fitted to the forces in 142 randomly displaced supercells, without the long-range forces of Born charges, which need a gap.", "The strongest bonds set the cubic forces' share, which says little of a loosely held atom.", "The carriers' medians are weighted by the heat that each mode carries, and that of the free path needn't be the product of the other two. These medians follow whichever modes still carry the heat, so more scattering can raise them.", "Branches are counted from the lowest at each wavevector.", "The phonons' mesh has 867 wavevectors, and a listed mode's share of the heat is that of all its equivalent wavevectors together. The modes nearest Γ also stand for the longer waves that the mesh misses, so their shares, and those of the lowest frequencies, depend on the mesh. The four-phonon rates are sampled at random, so the lifetime and share of a mode that is scattered mostly that way can be far off.", "Tunnelling between branches is in the conductivity, and is left out of the shares of the heat and of the medians.", "The grains' walls are taken to scatter every phonon. The values by axis within one grain have the bulk crystal's tunnelling.", "An element's sites are numbered in the order in which the structure lists them.", "The heat capacity and the diffusivity too are the vibrations' alone.", "The supercells' electrons are smeared by 0.2 eV, which weakens any anomaly that comes from the Fermi surface.", "Wavevectors q are in the reciprocal axes of the conventional cell.", "The values leave out spin–orbit coupling."], "caution": "Some of these results are doubtful; see the notes after them.", "structure": {"cell": {"a": 4.57, "c": 55.59}, "sites": [["Cd", "3a", 0, 0, 0], ["In", "3a", 0, 0, 0.1983], ["In", "3a", 0, 0, 0.3957], ["In", "3a", 0, 0, 0.5997], ["In", "3a", 0, 0, 0.7968], ["Sb", "3a", 0, 0, 0.1473], ["Sb", "3a", 0, 0, 0.5487], ["Sb", "3a", 0, 0, 0.7458], ["Sb", "3a", 0, 0, 0.9501], ["Se", "3a", 0, 0, 0.3484]], "relaxed_in": "r²SCAN+rVV10", "starting_structure": "a calculated one, made by putting other elements into a structure from the Materials Project or the Crystallography Open Database and relaxing it with the learned potential PET-OMat"}, "values": {"conductivity_W_per_m_K": 2.8, "conductivity_by_axis_W_per_m_K": {"a": 2.8, "b": 2.8, "c": 2.6}, "isotopically_pure_conductivity_W_per_m_K": 2.8, "conductivity_in_100_nm_grains_W_per_m_K": 1.6, "conductivity_by_axis_within_one_100_nm_grain_W_per_m_K": {"a": 1.8, "b": 1.8, "c": 1.4}, "frequency_below_which_heat_is_carried_in_100_nm_grains_cm-1": {"50%": 37, "90%": 88}, "percent_of_heat_by_the_lowest_three_branches_in_100_nm_grains": 41, "lattice_thermal_diffusivity_mm2_per_s": 2.2, "isochoric_heat_capacity_MJ_per_m3_K": 1.23, "heat_carriers": {"median_free_path_nm": 68, "median_speed_km_per_s": 1.8, "median_lifetime_ps": 38, "percent_of_heat_capacity_that_carries_half_the_heat": 0.81}, "frequency_below_which_heat_is_carried_cm-1": {"50%": 26, "90%": 62}, "percent_of_heat_by_frequency_cm-1": {"0 to 10": 8, "10 to 20": 29, "20 to 30": 22, "30 to 40": 12, "40 to 50": 11, "50 to 60": 7, "60 to 70": 3, "70 to 80": 2, "80 to 90": 1, "90 to 100": 1, "over 100": 5}, "percent_of_heat_by_branch": {"1": 22, "2": 20, "3": 14, "4": 4, "5": 10, "6": 2, "7 to 30": 29}, "modes_that_carry_the_most_heat": [{"branch": 3, "at": "q = (1/17, 0, 0)", "equivalent_wavevectors": 6, "frequency_cm-1": 19, "speed_km_per_s": 3.7, "lifetime_ps": 98, "percent_of_heat": 7.1}, {"branch": 1, "at": "q = (1/17, 0, 0)", "equivalent_wavevectors": 6, "frequency_cm-1": 8, "speed_km_per_s": 1.8, "lifetime_ps": 250, "percent_of_heat": 4.1}, {"branch": 2, "at": "q = (1/17, 0, 0)", "equivalent_wavevectors": 6, "frequency_cm-1": 9, "speed_km_per_s": 1.9, "lifetime_ps": 200, "percent_of_heat": 3.9}, {"branch": 5, "at": "q = (0, 0, 1)", "equivalent_wavevectors": 2, "frequency_cm-1": 23, "speed_km_per_s": 3.8, "lifetime_ps": 100, "percent_of_heat": 3.8}, {"branch": 5, "at": "q = (0, 1/17, 1)", "equivalent_wavevectors": 6, "frequency_cm-1": 29, "speed_km_per_s": 3.4, "lifetime_ps": 40, "percent_of_heat": 2.6}, {"branch": 2, "at": "q = (0, 1/17, 1)", "equivalent_wavevectors": 6, "frequency_cm-1": 16, "speed_km_per_s": 2.0, "lifetime_ps": 95, "percent_of_heat": 2.2}, {"branch": 1, "at": "q = (1/17, 1/17, 1)", "equivalent_wavevectors": 12, "frequency_cm-1": 19, "speed_km_per_s": 2.0, "lifetime_ps": 64, "percent_of_heat": 2.1}, {"branch": 1, "at": "q = (1/17, 0, 1)", "equivalent_wavevectors": 6, "frequency_cm-1": 15, "speed_km_per_s": 2.0, "lifetime_ps": 94, "percent_of_heat": 2.0}], "heat_capacity_weighted_anharmonic_linewidth_percent_of_frequency": 4.2, "that_linewidth_without_four_phonon_scattering_percent": 2.6, "cubic_forces_at_classical_thermal_displacements_percent_of_harmonic": 28, "four_phonon_percent_of_heat_carrying_phonons_scattering": 35, "tunnelling_percent_of_conductivity": 5}, "ground_state": {"method": "r²SCAN+rVV10", "program": "dft", "energy_above_hull_meV_per_atom": 18, "magnetic_order": "none"}, "notes_on_the_results": {"notes": ["In r²SCAN+rVV10 the crystal has no gap, or one of under 0.1 eV. Heat that electrons carry, which is most of a good metal's, is left out, and so is their scattering of phonons. In our test, InAs, InSb and black phosphorus, whose calculated gaps are under 0.1 eV, came within 13% of their measured conductivities. Cu, TiC and θ-TaN came within 15% of the lattice's part in published calculations that have that scattering, but W was 4 times as high. Al was about 2 to 3.5 times as high as published even without it. TiN, HfN, TaC and NbC, which were checked for their high values, were 4 to 9 times as high as published lattice parts.", "The conductivity would be 62% higher without four-phonon scattering, and 1% lower in the relaxation-time approximation.", "Our own correction for the longest sound waves, which phono3py's mesh samples poorly, gives 13% of the conductivity.", "Tunnelling isn't calculated again for the mean values without four-phonon scattering, with one isotope of each element and in grains, but is held at 0.14 W/(m K).", "By the fitted force constants, the lowest optical mode at Γ is 24 cm⁻¹, moving the atoms mostly perpendicular to c, with 47% of its kinetic energy on In (18% on In2 and 17% on In3) and 46% on Sb (18% on Sb3 and 16% on Sb4); and the lowest mode of the waves that double the cell, at q = (0, 0, 3/2), is 14 cm⁻¹, moving the atoms mostly perpendicular to c, with 51% of its kinetic energy on Sb (17% on Sb1 and 17% on Sb2) and 49% on In (16% on In4 and 16% on In1). Under 40 cm⁻¹ the fit can be off by tens of cm⁻¹, and can hide a weak instability.", "At 600 K its phonons are strongly damped. Heat then also shifts their frequencies, which is left out, and can change the value by a third or more.", "A separate calculation of its harmonic spectrum, by frozen waves, found no imaginary mode at its own wavevectors.", "The remaining notes are on the crystal's structure and ground state.", "In r²SCAN+rVV10, a gap as narrow as this crystal's is often half the real one, or less."]}, "run_times": {"this_property": ["Drawing of randomly displaced supercells: 1 s on 4 vCPUs (AMD EPYC).", "r²SCAN+rVV10 single point, 146 runs: from 19 s (30 atoms, 24 k-points) to 2.4 min (50 atoms, 24 k-points) on 16 vCPUs (AMD EPYC), summing to 2.0 h.", "phono3py and FourPhonon, phonon Boltzmann transport with three-phonon scattering and randomly sampled four-phonon processes, after a fit of force constants to given forces (10 atoms, 867 three-phonon q-points): 2.7 min on 16 vCPUs (Intel Xeon).", "Together these used 32 vCPU-hours."]}}